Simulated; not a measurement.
{"series": "Core levels of the products of the adsorption of trimethylsilyl compounds, Me3SiX, on Ru(0001), with a quarter layer of O in hcp hollows (2×2)", "what_changes": "the group X", "about": "These values are gathered from the members' own records, and the series may have further members that aren't given here. A pair of members is compared in the methods that have both. The methods disagree on it if two put it in opposite orders, each by more than any stated margin, and it's otherwise too close to tell if one is within that margin. Signs are counted likewise. A percentage is null where the mean size is within the margin. Agreement between methods doesn't show that they're right.", "quantities": [{"quantity": "Si 2p3/2 binding energy from the Fermi level, in eV", "methods_and_checks": ["Plane-wave PAW DFT in VASP 6.6.1, as the difference of total energies with and without a core hole, corrected on a surface for the hole's periodic images. Each functional takes the same structure, which r²SCAN+rVV10 in our DFT code relaxed, mostly from a learned potential's proposal. Each element's binding energies are tied to one measured line, so the functionals' agreement on their size shows little, and it's their changes between members that test them. The runs have a frozen core, and on our test molecules r²SCAN's 2p shifts of Al, Si, P and S were on average 6 to 7% larger than all-electron PySCF's, by up to 0.6 eV, and some metals' were off by as large a share or more. A small shift whose initial- and final-state parts nearly cancel can be off by a larger one. A member with unlike atoms of an element gives the sort that its note names. Unless the quantity names an element, that atom can be of another element from one member to the next, as the one that binds comes first. Outside metals each face has its own zero, its vacuum level, so a change of binding energy between faces includes that of their potentials, and spectra wouldn't show it as it stands. Members can differ in their site and coverage, and their own records have the known errors."], "members": [{"member": "SiHMe3", "note": "2p3/2 of Si in C3H9Si, bonded to 3 C, and to O of the surface; its sort is unchecked against measurements", "r²SCAN": 100.84, "RPBE": 100.85, "PBEsol": 100.75}, {"member": "SiMe3Cl", "note": "2p3/2 of Si in C3H9Si, bonded to 3 C, and to O of the surface; its sort is unchecked against measurements", "r²SCAN": 100.4, "RPBE": 100.45, "PBEsol": 100.38}], "agreement": {"margin": 0.1, "all methods": {"on_each_member's_sign": {"agree": 2, "disagree": 0}, "on_each_pair's_order": {"agree": 1, "disagree": 0}}, "RPBE against r²SCAN": {"on_each_member's_sign": {"agree": 2, "disagree": 0}, "on_each_pair's_order": {"agree": 1, "disagree": 0}, "mean_difference": 0.03, "mean_absolute_difference_as_percent_of_the_mean_size": 0.0, "mean_absolute_difference_in_changes_between_members_as_percent_of_their_mean_size": 9.1}, "PBEsol against r²SCAN": {"on_each_member's_sign": {"agree": 2, "disagree": 0}, "on_each_pair's_order": {"agree": 1, "disagree": 0}, "mean_difference": -0.055, "mean_absolute_difference_as_percent_of_the_mean_size": 0.1, "mean_absolute_difference_in_changes_between_members_as_percent_of_their_mean_size": 15.9}}}, {"quantity": "shift of the named atom's line from the free molecule's, in eV", "methods_and_checks": ["Plane-wave PAW DFT in VASP 6.6.1, as the difference of total energies with and without a core hole, corrected on a surface for the hole's periodic images. Each functional takes the same structure, which r²SCAN+rVV10 in our DFT code relaxed, mostly from a learned potential's proposal. Each element's binding energies are tied to one measured line, so the functionals' agreement on their size shows little, and it's their changes between members that test them. The runs have a frozen core, and on our test molecules r²SCAN's 2p shifts of Al, Si, P and S were on average 6 to 7% larger than all-electron PySCF's, by up to 0.6 eV, and some metals' were off by as large a share or more. A small shift whose initial- and final-state parts nearly cancel can be off by a larger one. A member with unlike atoms of an element gives the sort that its note names. Unless the quantity names an element, that atom can be of another element from one member to the next, as the one that binds comes first. Outside metals each face has its own zero, its vacuum level, so a change of binding energy between faces includes that of their potentials, and spectra wouldn't show it as it stands. Members can differ in their site and coverage, and their own records have the known errors."], "members": [{"member": "SiHMe3", "note": "2p3/2 of Si in C3H9Si, bonded to 3 C, and to O of the surface; counted from free SiHMe3's Si bonded to H and 3 C; its sort is unchecked against measurements", "r²SCAN": 0.08, "RPBE": -0.05, "PBEsol": 0.06}, {"member": "SiMe3Cl", "note": "2p3/2 of Si in C3H9Si, bonded to 3 C, and to O of the surface; counted from free SiMe3Cl's Si bonded to 3 C and Cl; its sort is unchecked against measurements", "r²SCAN": -1.3, "RPBE": -1.34, "PBEsol": -1.21}], "agreement": {"margin": 0.1, "all methods": {"on_each_member's_sign": {"agree": 1, "disagree": 0, "too_close_to_tell": 1}, "on_each_pair's_order": {"agree": 1, "disagree": 0}}, "RPBE against r²SCAN": {"on_each_member's_sign": {"agree": 1, "disagree": 0, "too_close_to_tell": 1}, "on_each_pair's_order": {"agree": 1, "disagree": 0}, "mean_difference": -0.085, "mean_absolute_difference_as_percent_of_the_mean_size": 12.3, "mean_absolute_difference_in_changes_between_members_as_percent_of_their_mean_size": 6.5}, "PBEsol against r²SCAN": {"on_each_member's_sign": {"agree": 1, "disagree": 0, "too_close_to_tell": 1}, "on_each_pair's_order": {"agree": 1, "disagree": 0}, "mean_difference": 0.035, "mean_absolute_difference_as_percent_of_the_mean_size": 8.0, "mean_absolute_difference_in_changes_between_members_as_percent_of_their_mean_size": 8.0}}}, {"quantity": "C 1s binding energy from the Fermi level, in eV", "methods_and_checks": ["Plane-wave PAW DFT in VASP 6.6.1, as the difference of total energies with and without a core hole, corrected on a surface for the hole's periodic images. Each functional takes the same structure, which r²SCAN+rVV10 in our DFT code relaxed, mostly from a learned potential's proposal. Each element's binding energies are tied to one measured line, so the functionals' agreement on their size shows little, and it's their changes between members that test them. The runs have a frozen core, and on our test molecules r²SCAN's 2p shifts of Al, Si, P and S were on average 6 to 7% larger than all-electron PySCF's, by up to 0.6 eV, and some metals' were off by as large a share or more. A small shift whose initial- and final-state parts nearly cancel can be off by a larger one. A member with unlike atoms of an element gives the sort that its note names. Unless the quantity names an element, that atom can be of another element from one member to the next, as the one that binds comes first. Outside metals each face has its own zero, its vacuum level, so a change of binding energy between faces includes that of their potentials, and spectra wouldn't show it as it stands. Members can differ in their site and coverage, and their own records have the known errors."], "members": [{"member": "SiHMe3", "note": "1s of C in C3H9Si, bonded to 3 H and Si; its own record has a doubt; its sort is unchecked against measurements. With a hole in every cell the work function is under 2 eV, so the species probably draws too many electrons.", "r²SCAN": 284.15, "RPBE": 284.23, "PBEsol": 284.1}, {"member": "SiMe3Cl", "note": "1s of C in C3H9Si, bonded to 3 H and Si; its sort is unchecked against measurements", "r²SCAN": 283.82, "RPBE": 283.95, "PBEsol": 283.85}], "agreement": {"margin": 0.1, "all methods": {"on_each_member's_sign": {"agree": 2, "disagree": 0}, "on_each_pair's_order": {"agree": 1, "disagree": 0}}, "RPBE against r²SCAN": {"on_each_member's_sign": {"agree": 2, "disagree": 0}, "on_each_pair's_order": {"agree": 1, "disagree": 0}, "mean_difference": 0.105, "mean_absolute_difference_as_percent_of_the_mean_size": 0.0, "mean_absolute_difference_in_changes_between_members_as_percent_of_their_mean_size": 15.2}, "PBEsol against r²SCAN": {"on_each_member's_sign": {"agree": 2, "disagree": 0}, "on_each_pair's_order": {"agree": 1, "disagree": 0}, "mean_difference": -0.01, "mean_absolute_difference_as_percent_of_the_mean_size": 0.0, "mean_absolute_difference_in_changes_between_members_as_percent_of_their_mean_size": 24.2}}}, {"quantity": "shift from the substrate's own line, of a surface atom that the species has changed, in eV", "methods_and_checks": ["Plane-wave PAW DFT in VASP 6.6.1, as the difference of total energies with and without a core hole, corrected on a surface for the hole's periodic images. Each functional takes the same structure, which r²SCAN+rVV10 in our DFT code relaxed, mostly from a learned potential's proposal. Each element's binding energies are tied to one measured line, so the functionals' agreement on their size shows little, and it's their changes between members that test them. The runs have a frozen core, and on our test molecules r²SCAN's 2p shifts of Al, Si, P and S were on average 6 to 7% larger than all-electron PySCF's, by up to 0.6 eV, and some metals' were off by as large a share or more. A small shift whose initial- and final-state parts nearly cancel can be off by a larger one. A member with unlike atoms of an element gives the sort that its note names. Unless the quantity names an element, that atom can be of another element from one member to the next, as the one that binds comes first. Outside metals each face has its own zero, its vacuum level, so a change of binding energy between faces includes that of their potentials, and spectra wouldn't show it as it stands. Members can differ in their site and coverage, and their own records have the known errors."], "members": [{"member": "SiHMe3", "note": "3d5/2 of surface Ru bonded to H, O and 9 Ru; its sort is unchecked against measurements", "r²SCAN": 0.07, "RPBE": 0.06, "PBEsol": 0.06}, {"member": "SiMe3Cl", "note": "3d5/2 of surface Ru bonded to 9 Ru, and to Cl of the species; its sort is unchecked against measurements", "r²SCAN": -0.36, "RPBE": -0.34, "PBEsol": -0.31}], "agreement": {"margin": 0.1, "all methods": {"on_each_member's_sign": {"agree": 1, "disagree": 0, "too_close_to_tell": 1}, "on_each_pair's_order": {"agree": 1, "disagree": 0}}, "RPBE against r²SCAN": {"on_each_member's_sign": {"agree": 1, "disagree": 0, "too_close_to_tell": 1}, "on_each_pair's_order": {"agree": 1, "disagree": 0}, "mean_difference": 0.005, "mean_absolute_difference_as_percent_of_the_mean_size": 7.0, "mean_absolute_difference_in_changes_between_members_as_percent_of_their_mean_size": 7.0}, "PBEsol against r²SCAN": {"on_each_member's_sign": {"agree": 1, "disagree": 0, "too_close_to_tell": 1}, "on_each_pair's_order": {"agree": 1, "disagree": 0}, "mean_difference": 0.02, "mean_absolute_difference_as_percent_of_the_mean_size": 14.0, "mean_absolute_difference_in_changes_between_members_as_percent_of_their_mean_size": 14.0}}}]}